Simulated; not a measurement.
{"property": "adsorption energy", "adsorbate": "TiCl4", "adsorbate_name": "titanium tetrachloride", "adsorbate_formula": "Cl4Ti", "surface": "bare Ta(110)", "series": ["Adsorption of the compounds MCl4 on bare Ta(110), changing the central atom M", "Adsorption of TiCl4 on the close-packed faces of bare metals, changing the metal"], "definition": "The energy of the slab with one adsorbate, less those of the relaxed clean slab and the free adsorbate, so that a negative one means binding. It has no zero-point, thermal or spin–orbit term.", "method": "Plane-wave PAW DFT, with a dipole correction and Gaussian smearing of 0.2 eV, extrapolated to none. r²SCAN+rVV10 relaxed the slabs at a cutoff of 570 eV with a shifted 3×3 mesh. rev-vdW-DF2 and vdW-DF2 each relaxed the lowest structure and its references again, with no search of its own (so a looser form may be lower in it) and with the slab scaled to its own lattice, at 510 eV (570 for vdW-DF2). The free adsorbate is in a box, at Γ with 0.01 eV of smearing. The DFT code's cutoffs are the middle of a smooth edge, and its single points have its search for lower electronic states. The slab's runs have no spin, and that with the adsorbate was tested for a magnetic state.", "slab": "The slab was cut from the bulk crystal, with 4 atomic layers. The lowest 2 are held at the bulk's places. Its cell has 64 Ta, and one adsorbate on one side, which is 0.81 per nm².", "search": "The learned potential PET-MAD with D3 and another learned potential proposed poses from 208 starts and 48 further moves. DFT took a few steps in 10 trials, and went on to relax 3. The search was for the whole molecule, and didn't look for its reactions, whose products may lie much lower. Starts were put in contact, so a barrier may lie between the gas and a structure here.", "known_errors": "Against 16 measured energies of NH₃ and small organic molecules on Cu, Ag, Au and Pt, r²SCAN+rVV10 failed our check. It missed them by 0.22 eV on average (31% of their mean), always binding too strongly, and changes between like cases by 0.22 eV (42%). The other methods' errors in the energies were 11% in rev-vdW-DF2, 34% in vdW-DF2 and 55% in RPBE (4 cases). None of those adsorbates had Cl or Ti. Against the RPA on its own structures, on Cu, Ru, Mo and TiN, r²SCAN+rVV10 bound molecules more strongly by 0.42 eV on average (44%, in 38 cases), and atoms and radicals by 0.45 eV (12%, in 17). rev-vdW-DF2 did so by 21% and 13%. In 70 random cases, two searches that were at least as thorough as this one differed by over 0.05 eV in five (by up to 1.2 eV, or about 50%), and in a sixth only one of them found a minimum with the molecule whole. So a lower structure is missed in a few per cent or more. In 25 cases, 1.3 to 2 times the area moved the energy by 0.02 eV on average (1%), and 0.19 at most. On ten metallic faces two more held layers moved CO's and O's energies by 0.06 eV on average (2%), and by 0.13 at most.", "adsorption_energy_eV": {"r²SCAN+rVV10": -4.75, "rev-vdW-DF2": -3.93, "vdW-DF2": -2.17}, "agreement": "The 3 functionals agree on the sign. They span 2.58 eV, or 54% of r²SCAN+rVV10's value.", "log10_of_the_desorption_rate_per_s": {"about": "Only an estimate, which takes the binding energy for the barrier. Its prefactor of 1e16 per second is assumed, and could be off by two or three powers of ten. Each 0.1 eV of error in the energy is about another, and r²SCAN+rVV10 mostly binds too strongly, so the true rate is probably higher, and may lie outside the range. A reaction may come first.", "150 °C": {"r²SCAN+rVV10": -41, "range_over_the_functionals": [-41, -10]}, "300 °C": {"r²SCAN+rVV10": -26, "range_over_the_functionals": [-26, -3]}}, "in_r²SCAN+rVV10": {"geometry": {"about": "A bond here is a distance within 0.4 Å of the sum of two covalent radii, or 0.3 Å with H.", "binding": "Its Ti is bonded to 4 Ta of the surface; 4 of its Cl are each bonded to 3 Ta of the surface.", "bonds_to_the_surface": {"adsorbate Ti (which had bonds to 4 Cl) to surface Ta": {"ang": [2.63, 2.63, 3.08, 3.08], "bond_index_ICOBI": [0.75, 0.75, 0.28, 0.28]}, "adsorbate Cl (which had bonds to 1 Ti) to surface Ta": {"ang": [2.65, 2.65, 2.65, 2.65, 2.66, 2.66, 2.66, 2.66, 2.69, 2.69, 2.69, 2.7], "bond_index_ICOBI": [0.27, 0.27, 0.27, 0.27, 0.25, 0.25, 0.25, 0.25, 0.21, 0.21, 0.21, 0.21]}}, "height_of_its_lowest_Ti_over_the_outermost_Ta_ang": 1.98, "its_most_changed_bonds_free_and_adsorbed_ang": {"Ti–Cl": [[2.172, 2.473], [2.172, 2.473], [2.172, 2.473], [2.172, 2.473]]}, "largest_move_in_the_slab_but_for_H_ang": {"Ta": 0.12}, "shortest_distance_to_its_periodic_images_ang": 6.55}, "parts_of_the_energy_eV": {"straining_the_slab": 0.3, "straining_the_adsorbate": 3.83, "joining_the_two_in_those_shapes": -8.88}, "rVV10's_term_within_the_whole_eV": -0.83, "bader_charges_e": {"net_on_the_adsorbate's_atoms": -1.99, "at_its_closest_bonds_before_and_after": {"adsorbate Ti (which had bonds to 4 Cl)": [2.03, 1.07], "adsorbate Cl (which had bonds to 1 Ti)": [-0.51, -0.76], "surface Ta": [-0.13, 0.19]}}, "dipole_of_the_free_adsorbate_debye": 0.0, "work_function_clean_and_covered_eV": [4.98, 3.96], "d_band_centre_of_the_clean_site_from_the_fermi_level_eV": {"Ta": 1.24}, "vibrations": {"about": "Harmonic and unscaled. The slab is fixed but for atoms bonded to the adsorbate (unless 6.5 or more times as heavy as their partner), so some modes are partly the slab's. The zero-point change is with all of it fixed. The adsorbed list has only modes with over 12% of their kinetic energy on the adsorbate. Modes against the surface are rough, and those under 100 cm⁻¹ aren't listed.", "free_per_cm": [505, 502, 502, 384, 133, 133, 133, 113, 113], "adsorbed_per_cm": [290, 285, 266, 230, 213, 202, 200, 198, 182, 172, 160, 157, 155, 152, 152, 137, 124, 123, 123, 120, 108], "change_of_zero_point_energy_on_adsorption_eV": 0.02}, "other_relaxed_structures": [{"binding": "Its Ti is bonded to 4 Ta of the surface; 3 of its Cl are each bonded to 3 Ta of the surface.", "closest_bonds": ["adsorbate Ti (which had bonds to 4 Cl) to surface Ta, 2.70 Å", "adsorbate Ti (which had bonds to 4 Cl) to surface Ta, 2.82 Å"], "energy_from_the_same_zero_eV": -4.31}, {"binding": "It is split into Cl2Ti (bonded to the surface's Ta) and 2 × Cl (bonded to the surface's Ta). Within the adsorbate 2 Ti–Cl bonds opened.", "energy_from_the_same_zero_eV": -4.66}], "structure": {"about": "In Å, from the slab's nearest atom, with z along the outward normal.", "cell_ang": [[11.41, 0.0, 0.0], [-3.803, 10.757, 0.0], [0.0, 0.0, 28.0]], "adsorbate": ["Ti 1.00 1.41 1.98", "Cl 1.49 -1.01 2.01", "Cl 3.44 1.76 2.01", "Cl -1.45 1.06 2.01", "Cl 0.51 3.83 2.01"], "nearest_atoms_of_the_slab": ["Ta 0.00 0.00 0.00", "Ta 1.99 2.82 0.00", "Ta 2.96 0.02 0.06", "Ta -0.97 2.80 0.06", "Ta 1.00 5.50 0.00", "Ta -2.86 0.04 0.00", "Ta 0.99 -2.68 0.00", "Ta 4.85 2.78 0.00", "Ta -3.83 2.79 -0.02", "Ta -1.92 5.50 -0.02", "Ta 5.82 0.03 -0.02", "Ta 3.91 -2.68 -0.02"]}}, "as_the_other_functionals_relaxed_it": {"rev-vdW-DF2": {"lattice_longer_by_percent": 0.2, "bond_from_its_Ti_to_Ta_ang": 2.64}, "vdW-DF2": {"lattice_longer_by_percent": 2.7, "bond_from_its_Ti_to_Ta_ang": 2.73}}, "orbital_levels_from_the_vacuum_eV": {"about": "An empty level within 1.2 eV of the vacuum is left out.", "r²SCAN+rVV10": {"free_adsorbate": {"highest_filled": -8.6, "lowest_empty": -4.53}}}, "runs_below": "They are those on the slab with its adsorbate, and any that ran out of memory. The references' had like inputs, and are left out with their warnings. The first steps were stopped after six on purpose, which the DFT code can call a failure.", "run_times": ["relaxations with a learned potential, and not DFT (69 atoms): 24 s on one shared H100.", "search for poses with the learned potential PET-MAD-S 1.6.0 and D3 (69 atoms): 566 s on 16 vCPUs (AMD EPYC).", "run in the DFT code that needed more memory, 11 runs: 179 to 841 s each on 8 vCPUs (AMD EPYC).", "r²SCAN+rVV10 first steps from several poses in the DFT code, 3 runs (69 atoms): 804 to 2,113 s each on 16 vCPUs (AMD EPYC).", "r²SCAN+rVV10 relaxation (69 atoms): 597 s on 16 vCPUs (AMD EPYC).", "r²SCAN+rVV10 forces at displaced structures, for vibrations, in the DFT code (69 atoms): 15,484 s on 16 vCPUs (AMD EPYC).", "run in the DFT code that needed more memory: 819 s on 16 vCPUs (AMD EPYC).", "r²SCAN+rVV10 single point (69 atoms): 1,091 s on 32 vCPUs (AMD EPYC).", "r²SCAN+rVV10 single point, 2 runs (69 atoms): 606 to 683 s each on 16 vCPUs (AMD EPYC).", "rev-vdW-DF2 relaxation (69 atoms): 341 s on 16 vCPUs (AMD EPYC).", "rev-vdW-DF2 single point (69 atoms): 163 s on 16 vCPUs (AMD EPYC).", "vdW-DF2 relaxation (69 atoms): 355 s on 16 vCPUs (AMD EPYC).", "vdW-DF2 single point (69 atoms): 213 s on 16 vCPUs (AMD EPYC)."]}